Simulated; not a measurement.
{"formula": "HfTiFe2Ir2Al2", "space_group": "P-4m2", "property": "band gap under pressure", "method": {"name": "r²SCAN, from cells of slightly less and more volume with the shape and atoms relaxed, at 0 K", "program": "dft", "known_error": "In our tests of r²SCAN on nine mostly stiff crystals without moments, the gap's dE/d ln V was on average 1.0 eV from the measured one and its dE/dP 7 meV per GPa, though a soft crystal's error per GPa can be many times that."}, "notes": ["The slopes leave out spin–orbit coupling, which can change them.", "The remaining notes are on the crystal's structure and ground state.", "r²SCAN puts the magnetic metals Cr, Fe and Co too low in energy beside many of their compounds, so one that has been made can seem unstable, most of all where that element is among its competing phases.", "In an intermetallic compound, boride, carbide or silicide of a transition metal, the gap in r²SCAN can be too wide as well as too narrow."], "caution": "Some of these results are doubtful; see the notes after them.", "structure": {"cell": {"a": 4.273, "c": 6.06}, "sites": [["Hf", "1a", 0, 0, 0], ["Ti", "1c", 0.5, 0.5, 0.5], ["Fe", "2g", 0, 0.5, 0.2591], ["Ir", "2g", 0, 0.5, 0.741], ["Al", "1b", 0.5, 0.5, 0], ["Al", "1d", 0, 0, 0.5]], "relaxed_in": "r²SCAN", "starting_structure": "a calculated one from the Open Quantum Materials Database"}, "values": {"gap_slope_with_pressure_meV_per_GPa": 4.3, "gap_slope_with_log_volume_eV": -0.95, "least_direct_gap_slope_with_log_volume_eV": -0.99, "hydrostatic_bulk_modulus_GPa": 222}, "ground_state": {"method": "r²SCAN", "program": "dft", "energy_above_hull_meV_per_atom": 33, "band_gap_eV": 0.55, "band_gap_with_spin_orbit_eV": 0.5, "magnetic_order": "none"}, "notes_on_the_results": {"notes": ["With 2% less and more volume (steps of 0.02 in ln V), and the shape and atoms relaxed, the pressure changes by +4.64 and −4.25 GPa, which is a bulk modulus of 222 GPa. Each 1% of volume changes a by 0.33% and c by 0.33%.", "The r²SCAN gap changes by +19 meV when squeezed and by −19 meV when stretched, so dE/d ln V is −0.95 eV and dE/dP is 4.3 meV per GPa.", "The least direct gap changes by +20 meV when squeezed and by −20 meV when stretched, so its dE/d ln V is −0.99 eV and its dE/dP is 4.5 meV per GPa.", "A slope of under 1 eV in the volume is within the method's error, so even its sign is unsure."]}, "run_times": {"this_property": ["r²SCAN relaxation in a fixed cell, 5 runs (8 atoms, 360 k-points): from 15 s (1 step) to 31 s (4 steps) on 4 vCPUs (AMD EPYC), summing to 1.8 min.", "r²SCAN single point with band energies, 3 runs (8 atoms): from 14 s (192 k-points, bands at 42 k-points) to 16 s (192 k-points, bands at 64 k-points) on 4 vCPUs (AMD EPYC), summing to 44 s.", "Together these used 10 vCPU-minutes."]}}